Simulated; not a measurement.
{"material": "amorphous InGaZnO₄", "defect": "Te in place of In", "method": "These results are calculated by density functional theory, in the hybrid HSE06 unless a key names another functional. The film is modelled by 6 periodic cells, with no surface, which were chosen from 8 for a low energy and a wide gap. First the learned potential PET-MAD-S 1.6 quenched them from the melt at about 60 K/ps, with springs to keep hot anions from pairing. r²SCAN then aged each by keeping whichever of over 100 local disturbances lowered it, and r²SCAN+rVV10 relaxed it to zero stress. Plain r²SCAN then relaxed its atoms once more. Each site is a random In atom of a cell. The film only relaxes about the defect, and isn't melted or annealed with it, so an impurity that was there during growth may be bonded otherwise. Our plane-wave PAW DFT code relaxed each charge at fixed volume and spin, first in r²SCAN (500 eV) from distorted starts and from the neighbouring charges' structures, and then in HSE06 (450 eV) from the best of those, at the k-point (¼, ¼, ¼), with Γ too for the band edges. Spin–orbit coupling and zero-point motion are left out. Charged cells have Kumagai and Oba's correction, and vertical levels that of Gake et al., both in our own code, with the film's dielectric constants from perturbation theory in r²SCAN, at Γ in one to three of its cells.", "known_error": "In our tests, mostly on vacancies, H and main-group guests in oxides and nitrides, a site's thermodynamic level in HSE06 moved by 0.05 eV in VASP at the same structures (root mean square), by 0.2 in a cell four times as large, and by 0.2 with 60% more starts, which moved a mean of six sites by 0.1. Most hardly moved, and a few by 1 eV or more. Those starts moved HSE06's vertical levels by 0.4 eV, and formation energies in both HSE06 and r²SCAN by 0.2, apart from two sites in Si₃N₄. Where we compared them, HSE06's gaps of such cells lay from about 1.5 eV under measured ones (SiO₂ and AlN) to about 1 over (Nb₂O₅), so whether a level near an edge is in a real film's gap isn't settled.", "check_against_measurements": "In HSE06, eleven vertical levels in amorphous oxides were 0.9 eV from measured absorption, photoemission and detrapping energies (root mean square), which misses our bar of 0.6, though an absorption also has the attraction that these leave out. The error in a change was 1.2 eV, against 2.1 for predicting none. HSE06's thermodynamic levels in two silicate glasses failed against redox potentials in melts: under 80% of pairs were in order, and changes were worse than predicting none. A melt compensates each charge and these cells don't, and the errors follow the defect's charge, by about 1 eV for each unit.", "definitions": "A level is the Fermi level at which two relaxed charges are equal in energy, whatever barrier lies between them. A vertical level keeps the atoms of its first charge, and has no attraction between electron and hole. Each method's edges are its own highest filled and lowest empty levels of the same cell with nothing added. They can be tail states, and they and the film's own traps can lie on the miscoordinated atoms that a fast quench leaves. U is the level at which a charge gains an electron less that at which it loses one. It is given only at sites where every carrier is on or beside the defect, and the spin on the Te changes in both steps with no bond between anions made or broken, so its mean needn't be the difference of the mean levels. A carrier counts as spread if under about half of it lies in a sphere of 15 atoms' volume. So small a cell can't hold a shallow, hydrogen-like state. A state with no unpaired electron is spin-restricted. Each method has its own state of each charge, which is the lowest that it found, except that one with a spread carrier has to be 0.7 eV lower to count, and one with a carrier trapped elsewhere 0.5 eV. Charges that weren't tried can be lower, as the film itself can trap further carriers. A bond is any contact within 0.45 Å of the covalent radii's sum that no third atom bridges at over 80°. Formation energies have the Fermi level at the method's own valence edge, and exchange atoms with trigonal Te and tetragonal In. They leave out what the glass itself gained, where undoing the defect shows a gain. If the Te held all the change, its formal valence would be the charge plus 3. An atom's spin or share is that in its Voronoi cell.", "charges_tried": ["+3", "+2", "+1", "0"], "site": "5 of 6", "place_angstrom": [6.97, 5.19, 2.85], "bonds_of_the_In_that_was_there_in_r2scan": "O at 2.10, O at 2.13, O at 2.15, O at 2.27, O at 2.34, O at 2.41 Å", "the_host_cells_atoms_by_number_of_bonds_in_r2scan": {"Ga": {"4": 8, "5": 6, "6": 1}, "In": {"5": 9, "6": 6}, "O": {"3": 26, "4": 33, "5": 1}, "Zn": {"4": 9, "5": 6}}, "structure_before_relaxing_made_from_the_r2scan_host": {"lattice_angstrom": [[10.6, -0.059, 0.395], [-0.066, 11.175, 0.141], [0.393, 0.138, 10.858]], "positions_angstrom": {"Ga1": [1.38, 1.58, 4.5], "Ga2": [7.53, 7.0, 7.79], "Ga3": [9.62, 3.79, 11.62], "Ga4": [6.83, 8.03, 1.94], "Ga5": [9.24, 5.79, 5.77], "Ga6": [1.79, 3.6, 10.09], "Ga7": [7.7, 9.01, 9.91], "Ga8": [8.9, 9.95, 2.84], "Ga9": [10.63, 9.94, 10.48], "Ga10": [6.16, 10.02, 4.34], "Ga11": [10.18, 0.3, 7.82], "Ga12": [4.55, 5.73, 8.02], "Ga13": [0.6, 0.94, 1.08], "Ga14": [3.79, 7.86, 2.95], "Ga15": [2.96, 10.73, 3.1], "In16": [4.74, 8.88, 8.29], "In17": [4.04, 1.18, 6.01], "In18": [5.61, 6.95, 5.17], "In19": [2.23, 6.42, 6.03], "In20": [8.05, 1.34, 9.71], "In21": [6.56, 4.03, 5.97], "In22": [4.73, 2.64, 8.94], "In23": [10.04, 5.07, 8.82], "In24": [2.7, 0.05, 8.93], "In25": [8.59, 1.82, 3.44], "In26": [10.65, 8.45, 7.77], "In27": [0.81, 7.82, 3.64], "In28": [9.82, 7.12, 0.9], "In29": [0.23, 4.5, 3.02], "O30": [0.6, 2.84, 11.37], "O31": [8.21, 6.08, 9.19], "O32": [2.21, 4.14, 2.46], "O33": [0.51, 6.43, 2.05], "O34": [2.48, 11.25, 4.87], "O35": [0.88, 3.6, 8.49], "O36": [1.32, 8.24, 10.39], "O37": [10.33, 5.34, 10.89], "O38": [8.12, 6.76, 2.06], "O39": [5.58, 7.15, 3.04], "O40": [2.74, 2.77, 5.14], "O41": [0.54, 1.57, 6.31], "O42": [2.83, 6.67, 3.99], "O43": [5.39, 4.55, 9.18], "O44": [3.86, 10.44, 7.25], "O45": [8.47, 1.33, 7.61], "O46": [1.84, 1.09, 2.49], "O47": [6.68, 8.7, 5.5], "O48": [3.15, 2.37, 10.46], "O49": [8.86, 3.96, 2.55], "O50": [7.97, 11.05, 4.67], "O51": [1.2, -0.35, -0.07], "O52": [6.78, 8.56, 8.34], "O53": [3.13, 1.77, 7.86], "O54": [9.65, 8.81, 4.06], "O55": [5.58, 0.54, 4.77], "O56": [8.51, 3.34, 10.25], "O57": [6.19, 5.92, 7.02], "O58": [2.16, 9.14, 2.52], "O59": [5.65, 2.38, 6.96], "O60": [4.06, 10.01, 10.06], "O61": [4.07, 7.58, 6.56], "O62": [4.29, 9.35, 4.07], "O63": [10.51, 2.56, 4.36], "O64": [3.48, 7.29, 1.2], "O65": [7.12, 10.67, 10.28], "O66": [7.86, 2.65, 5.19], "O67": [10.95, 5.73, 5.14], "O68": [5.98, 4.92, 0.96], "O69": [9.68, 0.44, 2.34], "O70": [9.35, 9.18, 1.2], "O71": [4.34, 11.2, 1.99], "O72": [1.4, 8.38, 5.66], "O73": [4.21, 7.08, 9.25], "O74": [0.95, 6.62, 7.83], "O75": [9.0, 7.33, 6.73], "O76": [7.11, 1.85, 1.99], "O77": [5.32, 4.84, 4.45], "O78": [6.61, 8.07, 11.09], "O79": [1.01, 10.21, 8.31], "O80": [9.51, 10.02, 7.08], "O81": [9.87, 11.61, 9.85], "O82": [7.02, 9.69, 2.68], "O83": [9.47, 8.56, 9.65], "O84": [2.6, 5.19, 10.42], "O85": [4.55, 2.83, 2.53], "O86": [6.02, 1.85, 10.33], "O87": [9.13, 4.42, 7.02], "O88": [7.72, 5.6, 4.8], "O89": [3.25, 4.88, 7.04], "Zn90": [2.38, 8.95, 0.52], "Zn91": [7.26, 0.97, 6.08], "Zn92": [7.14, 4.77, 10.0], "Zn93": [3.66, 4.05, 3.83], "Zn94": [3.07, 9.4, 5.75], "Zn95": [8.57, 9.28, 5.63], "Zn96": [1.99, 3.18, 6.99], "Zn97": [5.28, 6.62, 10.97], "Zn98": [5.12, -0.26, 0.12], "Zn99": [5.55, 1.21, 2.92], "Zn100": [2.28, 5.76, 1.36], "Zn101": [5.82, 2.95, 1.01], "Zn102": [2.97, 2.49, 1.53], "Zn103": [9.54, 2.65, 6.36], "Zn104": [2.14, 6.77, 9.43], "Te105": [6.97, 5.19, 2.85]}}, "gap_in_hse06_ev": 2.5, "gap_in_r2scan_ev": 1.34, "levels": [{"charges": "+3/+2", "above_valence_edge_in_hse06_ev": 1.43, "below_conduction_edge_in_hse06_ev": 1.08, "above_valence_edge_in_r2scan_ev": 0.34}, {"charges": "+2/+1", "above_valence_edge_in_hse06_ev": 0.42, "below_conduction_edge_in_hse06_ev": 2.09, "above_valence_edge_in_r2scan_ev": -0.31}, {"charges": "+1/0", "above_valence_edge_in_hse06_ev": 3.38, "below_conduction_edge_in_hse06_ev": -0.88, "above_valence_edge_in_r2scan_ev": 2.49, "notes_on_hse06": ["Here it lies above the conduction edge, so charge 0 is at best metastable."]}, {"charges": "+3/+1", "above_valence_edge_in_hse06_ev": 0.92, "below_conduction_edge_in_hse06_ev": 1.58, "above_valence_edge_in_r2scan_ev": 0.01}], "vertical_levels": [{"from_charge": "+2", "to_charge": "+3", "above_valence_edge_in_hse06_ev": -0.52, "below_conduction_edge_in_hse06_ev": 3.02, "notes_on_hse06": ["Here it lies within the valence band."]}, {"from_charge": "+2", "to_charge": "+1", "above_valence_edge_in_hse06_ev": 1.61, "below_conduction_edge_in_hse06_ev": 0.9}, {"from_charge": "0", "to_charge": "+1", "above_valence_edge_in_hse06_ev": 1.57, "below_conduction_edge_in_hse06_ev": 0.93}], "u_by_charge_in_hse06_ev": {"+2": -1.01, "+1": 2.97}, "states_in_hse06": [{"charge": "+3", "unpaired_electrons": 0, "lowest_of_the_charges_tried_at_fermi_levels": "below 0.92 eV", "formation_energy_in_r2scan_ev": 0.87, "correction_included_in_hse06_ev": 1.3, "bonds_of_the_added_Te": "O at 1.89, O at 1.91, O at 1.92, O at 1.92, O at 1.97, O at 2.01 Å", "other_minima": [{"uncorrected_energy_over_this_in_hse06_ev": 1.11, "unpaired_electrons": 2, "carriers": "some trapped elsewhere in the film"}], "unpaired_electrons_tried_in_either_method": [0, 2], "starts": {"HSE06": 2, "r²SCAN": 16}, "largest_force_ev_per_angstrom": 0.042, "relaxed_positions_of_atoms_that_moved_over_0.15_angstrom": {"Ga4": [6.96, 7.99, 2.01], "Ga14": [3.62, 7.84, 3.04], "Ga15": [2.8, 10.82, 2.98], "In18": [5.35, 7.19, 5.2], "In21": [6.71, 4.01, 6.01], "In25": [8.58, 1.7, 3.54], "In27": [0.63, 7.88, 3.64], "O37": [10.18, 5.33, 10.89], "O38": [8.25, 6.64, 2.18], "O39": [5.97, 6.82, 3.14], "O42": [3.46, 6.37, 4.21], "O47": [6.68, 8.71, 5.65], "O49": [8.73, 4.04, 2.6], "O52": [6.7, 8.46, 8.44], "O54": [9.5, 8.77, 4.03], "O56": [8.32, 3.26, 10.38], "O57": [6.16, 5.91, 6.81], "O61": [3.99, 7.53, 6.77], "O62": [4.43, 9.01, 4.21], "O68": [6.41, 4.78, 1.28], "O70": [9.27, 9.06, 1.17], "O71": [4.34, 10.92, 2.04], "O72": [1.46, 8.3, 5.54], "O76": [7.17, 1.63, 2.07], "O77": [5.87, 4.34, 4.04], "O78": [6.85, 7.93, 11.16], "O80": [9.68, 10.05, 6.98], "O85": [4.54, 2.7, 2.34], "O88": [7.95, 5.56, 4.66], "Zn93": [3.82, 3.98, 3.68], "Zn97": [5.22, 7.08, 10.82], "Zn101": [6.02, 2.8, 1.04], "Te105": [7.16, 5.25, 2.95]}}, {"charge": "+2", "unpaired_electrons": 1, "carriers": "on or beside the defect", "formation_energy_in_r2scan_ev": 1.21, "correction_included_in_hse06_ev": 0.63, "bonds_of_the_added_Te": "O at 1.95, O at 1.95, O at 1.98, O at 2.14, O at 2.15, O at 2.35 Å", "atoms_with_most_spin": [{"atom": "Te105", "spin": 0.23}, {"atom": "O68", "spin": 0.22, "from_the_added_atom_angstrom": 2.1, "bonds": "Zn at 2.04, Zn at 2.07, Te at 2.15, Zn at 2.16 Å"}, {"atom": "O77", "spin": 0.2, "from_the_added_atom_angstrom": 2.1, "bonds": "Zn at 2.00, In at 2.13, Te at 2.14, In at 2.50 Å"}, {"atom": "O49", "spin": 0.13, "from_the_added_atom_angstrom": 2.3, "bonds": "Ga at 1.86, In at 2.19, Te at 2.35, In at 2.37 Å"}], "other_minima": [{"uncorrected_energy_over_this_in_hse06_ev": 0.27, "unpaired_electrons": 1}], "unpaired_electrons_tried_in_either_method": [1], "starts": {"HSE06": 2, "r²SCAN": 20}, "largest_force_ev_per_angstrom": 0.036, "relaxed_positions_of_atoms_that_moved_over_0.15_angstrom": {"Ga15": [2.82, 10.83, 3.0], "In18": [5.33, 7.08, 5.18], "In27": [0.66, 7.89, 3.64], "O38": [8.17, 6.62, 2.11], "O39": [5.89, 6.92, 3.05], "O42": [3.33, 6.47, 4.2], "O61": [3.99, 7.54, 6.78], "O62": [4.41, 9.05, 4.21], "O71": [4.36, 11.02, 2.07], "O77": [5.52, 4.73, 4.36], "O78": [6.75, 8.0, 11.1], "O88": [7.88, 5.58, 4.64]}}, {"charge": "+1", "unpaired_electrons": 0, "carriers": "on or beside the defect", "lowest_of_the_charges_tried_at_fermi_levels": "above 0.92 eV", "formation_energy_in_r2scan_ev": 0.9, "correction_included_in_hse06_ev": 0.16, "bonds_of_the_added_Te": "O at 1.90, O at 1.94, O at 2.05, O at 2.31 Å", "unpaired_electrons_tried_in_either_method": [0, 2], "starts": {"HSE06": 1, "r²SCAN": 21}, "largest_force_ev_per_angstrom": 0.021, "relaxed_positions_of_atoms_that_moved_over_0.15_angstrom": {"Ga12": [4.57, 5.79, 7.84], "Ga15": [2.81, 10.85, 2.97], "In18": [5.51, 7.08, 5.17], "In21": [6.41, 3.97, 6.23], "O38": [8.1, 6.59, 2.02], "O39": [5.81, 6.87, 3.03], "O43": [5.6, 4.35, 8.55], "O50": [7.89, 11.15, 4.81], "O55": [5.39, 0.43, 4.6], "O57": [6.29, 6.06, 6.89], "O59": [5.67, 2.08, 6.94], "O61": [4.03, 7.45, 6.68], "O62": [4.47, 8.95, 4.22], "O66": [7.8, 2.79, 5.25], "O68": [5.9, 4.94, 0.67], "O71": [4.34, 11.01, 2.01], "O77": [5.26, 4.87, 4.71], "O82": [7.09, 9.61, 2.78], "O88": [7.83, 5.76, 4.59], "Zn92": [7.11, 4.74, 9.79]}}, {"charge": "0", "unpaired_electrons": 1, "carriers": "on or beside the defect", "formation_energy_in_r2scan_ev": 3.39, "bonds_of_the_added_Te": "O at 1.93, O at 2.09, O at 2.23 Å", "atoms_with_most_spin": [{"atom": "Te105", "spin": 0.54}, {"atom": "O49", "spin": 0.11, "from_the_added_atom_angstrom": 2.5, "bonds": "Ga at 1.83, In at 2.08, In at 2.27 Å"}], "other_minima": [{"uncorrected_energy_over_this_in_hse06_ev": -0.23, "unpaired_electrons": 1, "carriers": "some spread over the cell"}], "unpaired_electrons_tried_in_either_method": [1], "starts": {"HSE06": 2, "r²SCAN": 19}, "largest_force_ev_per_angstrom": 0.014, "relaxed_positions_of_atoms_that_moved_over_0.15_angstrom": {"O30": [0.64, 2.74, 11.25], "O38": [7.99, 6.61, 2.08], "O39": [5.49, 7.26, 3.06], "O49": [9.16, 3.83, 2.56], "O56": [8.43, 3.29, 10.37], "O68": [5.96, 5.01, 0.82], "O77": [5.02, 4.92, 4.86], "O89": [3.14, 4.92, 7.14], "Zn101": [5.96, 2.91, 0.96], "Te105": [6.95, 5.08, 2.65]}}]}